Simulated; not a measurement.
{"formula": "BaNi(PO4)2", "space_group": "C2/m", "property": "Bader charges", "method": {"name": "r²SCAN+U (U = 2.4 eV on Ni), with Bader's analysis of the density", "program": "our DFT code", "known_error": "In our tests on over 100 crystals, our DFT code's and VASP's mean charges of an element differed by 0.01 e in the median, and by about 0.3 e at most, in perchlorates, where our DFT code's match a calculation with all the electrons."}, "notes": ["Sites are numbered by element in the order of the structure's list, and are given only where an element's atoms differ by 0.05 e or more.", "A Bader charge is not an oxidation state: in a salt it's usually smaller, and in an alloy it also counts how the atoms share the space.", "Our own script averages the atoms' charges, and gives any maximum of the density on a bond between two like atoms of a non-metal or metalloid to those atoms.", "The remaining notes are on the crystal's structure and ground state.", "In a compound of low-spin Fe, Co or Ni without moments, the gap in r²SCAN+U can be too wide as well as too narrow."], "caution": "The crystal's structure or ground state is in some doubt; see the notes after the results.", "structure": {"cell": {"a": 7.827, "b": 5.102, "c": 7.645, "beta": 95.51}, "sites": [["Ba", "2a", 0, 0, 0], ["Ni", "2c", 0, 0, 0.5], ["P", "4i", 0.3724, 0, 0.688], ["O", "4i", 0.2349, 0, 0.5337], ["O", "4i", 0.3196, 0, 0.874], ["O", "8j", 0.0106, 0.2527, 0.3233]], "relaxed_in": "r²SCAN+U (U = 2.4 eV on Ni)", "starting_structure": "a calculated one from the Alexandria database"}, "values": {"mean_charges_e": {"Ba": 1.72, "Ni": 1.7, "P": 3.86, "O": -1.39}, "charges_of_unlike_sites_e": {"O1": -1.35, "O2": -1.52, "O3": -1.35}, "mean_basin_volumes_Å3": {"Ba": 24.5, "Ni": 6.5, "P": 2.9, "O": 14.3}}, "ground_state": {"method": "r²SCAN+U", "program": "our DFT code", "energy_above_hull_meV_per_atom": 127, "magnetic_order": "none", "kind_of_order_is_decided_in_this_method": false}, "notes_on_the_results": {"notes": ["The remaining notes are on the crystal's structure and ground state.", "A rougher run with a net moment of 2 μB held in the primitive cell lay 41 meV per atom lower, so a state with moments probably lies lower."]}, "run_times": {"this_property": ["Our DFT code, r²SCAN+U single point with Bader charges (12 atoms, 256 k-points): 33 s on 4 vCPUs (AMD EPYC)."]}}